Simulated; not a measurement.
{"formula": "LaY2Sb3", "space_group": "P-3m1", "property": "orbital make-up of the electronic states", "method": {"name": "r²SCAN+rVV10, with Löwdin's projections of the states", "program": "our DFT code", "known_error": "In our tests on 61 crystals, our DFT code and VASP agreed within 0.05 eV on a centre and 1 point on a share nine times in ten, but another choice of orbitals often changes a share by 10 to 60% of itself, and typically moves a centre by 0.1 eV, or by 0.3 for an early metal's d and 0.7 for a metal's p."}, "notes": ["Our DFT code projects the states on free atoms' orbitals, made orthogonal by Löwdin's method, and our own script averages over energy, so counts and shares are approximate.", "A shell's centre is the mean energy of the middle 80% of its filled states, over all its element's atoms, and its marks are the means around their 10% and 90% points. Its count includes its share of the bonds, so a formally empty shell has one too.", "Energies are from the Fermi level, and states are counted down to −12 eV, or −17 for La 5d, Y 4d, Sb 5s and Sb 5p. A shell may have gaps between its marks, so its centre is a mean and needn't be a level. Weight in a distant band can pull a mark far out, and the centre too.", "Densities of states are of both spins, and are converged to about 5%, except beside narrow peaks and in dips. Those at the Fermi level are averaged over about 0.1 eV, so beside a steep edge they take in its tail.", "The rest of the states lies in shells that aren't named, such as most elements' outer s, or in no orbital, as between the atoms. Most metals' empty p shells aren't projected on, so their neighbours' counts and shares take in part of that weight.", "The d shells of La and Y are wide enough to take in part of the neighbours' states, so their weight in the filled states and at the Fermi level can be too high.", "The f shell of La is empty in the free atom, so its count is mixed in from other states, and its weight in the filled states and at the Fermi level depends much on the projection.", "These states are calculated without spin–orbit coupling, which would split Sb 5p."], "values": {"filled_shells": {"La 5d": {"electrons_per_atom": 2.0, "centre_eV": null, "lower_mark_eV": null, "upper_mark_eV": -1.0}, "La 4f": {"electrons_per_atom": 0.2, "centre_eV": -1.38, "lower_mark_eV": -4.0, "upper_mark_eV": -0.5}, "Y 4d": {"electrons_per_atom": 1.9, "centre_eV": null, "lower_mark_eV": null, "upper_mark_eV": -1.1}, "Sb 5s": {"electrons_per_atom": 1.5, "centre_eV": -8.87, "lower_mark_eV": -9.4, "upper_mark_eV": -8.2}, "Sb 5p": {"electrons_per_atom": 3.9, "centre_eV": -2.03, "lower_mark_eV": -3.3, "upper_mark_eV": -1.0}}, "states_at_the_fermi_level_per_eV_per_atom": 0.11, "mean_states_per_eV_per_atom_in_ranges_from_the_fermi_level": {"−1.5 to 0 eV": 0.53, "−0.3 to 0 eV": 0.093, "0 to 0.3 eV": 0.11, "0 to 1.5 eV": 0.3}, "shares_at_the_fermi_level_percent": {"Sb 5p": 39, "Y 4d": 33, "La 5d": 21, "La 4f": 5, "the rest": 3}, "states_at_the_fermi_level_per_eV_per_atom_of_its_element": {"La 5d": 0.13, "La 4f": 0.029, "Y 4d": 0.11, "Sb 5s": 0.0, "Sb 5p": 0.084}}, "structure": {"cell": {"a": 4.455, "c": 10.909}, "sites": [["La", "1a", 0, 0, 0], ["Y", "2d", "1/3", "2/3", 0.3393], ["Sb", "1b", 0, 0, 0.5], ["Sb", "2d", "1/3", "2/3", 0.8213]], "relaxed_in": "r²SCAN+rVV10", "starting_structure": "a calculated one from the Open Quantum Materials Database"}, "ground_state": {"method": "r²SCAN+rVV10", "program": "our DFT code", "energy_above_hull_meV_per_atom": 7, "magnetic_order": "none"}, "notes_on_the_results": {"notes": ["Part of La 5d lies far down, among the s bands, which pull its lower mark down to −7.5 eV, and can pull its centre too, which comes out at −2.37 eV, so neither is given as a value.", "Part of Y 4d lies far down, among the s bands, which pull its lower mark down to −7.4 eV, and can pull its centre too, which comes out at −2.35 eV, so neither is given as a value.", "Within 1.5 eV of the Fermi level the density of states, per eV and atom and averaged over about 0.1 eV, is highest (1.39) at the lower end of that range. Within 1.5 eV of the Fermi level it is lowest (0.091) at −0.10 eV."]}, "run_times": {"this_property": ["Our DFT code, r²SCAN+rVV10 single point with density of states (6 atoms, 324 k-points, 1,734-point k-mesh for the density of states): 13 s on 16 vCPUs (AMD EPYC)."]}}